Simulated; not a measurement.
{"material": "ErH₂ on 6H-SiC(000-1)", "family": "contacts to silicon carbide", "design": {"semiconductor": "6H-SiC", "face": "(000-1)", "contact": "ErH2"}, "name": "ErH₂ on 6H-SiC(000-1)", "semiconductor": "6H-SiC", "semiconductor_face": "(000-1)", "contact": "ErH2", "contact_structure": "relaxed from COD 9009012", "contact_space_group": "Fm-3m", "spin": "none, so any magnetic order is left out", "terminating_element": null, "segregated_element": null, "method": "Periodic cells of alternating semiconductor and contact, each with two interfaces and its own orientation of the contact, which takes the strain. The learned potential PET-MAD chose each cell's endings and arrangement. Our DFT code then relaxed all but the semiconductor's middle in r²SCAN (PAW, 480 eV). A barrier joins r²SCAN's Fermi level to the bulk's HSE06 band edges through the electrostatic potential in that middle, with spin–orbit coupling in the valence edge. It is the named face's, and the interface energy is the mean of that face's and the opposite one's. The interface energy is against the bulk semiconductor and the strained contact, whose strain energy is the learned potential's, at the chemical potentials given, which are in the middle of any range that is left free, and against the pure element for any added atoms. That with no reservoir has each cell at the potentials that favour it least, of those that the two crystals allow. A relaxation has settled once its forces are under 0.12 eV/Å and the next step promises under 0.03 eV, or once they are under 0.35 eV/Å and two steps have gained under 0.03 eV.", "check_against_measurements": {"summary": "This method failed its comparison with measurements on such contacts. Against 8 published barriers of cleanly laid or reacted contacts on bare 6H-SiC, it was 0.39 eV off (root mean square), and 0.18 eV too high on average. Seven more, on oxygen-covered 3C-SiC, were 0.71 eV too low. Over all 15, the difference between two contacts was 0.51 eV off, which is worse than the 0.41 eV of predicting none, and had the right sign in only 12 of 23 pairs that differ by 0.2 eV or more. Most compounds, and interface energies, are unchecked. The calculated gaps are 0.11 to 0.14 eV under the measured ones in Hara's thesis (Kyoto University). So these values are this method's, and aren't known to be a real contact's.", "properties": {}}, "known_limit": "Where our DFT code holds a lanthanide's 4f shell in the core, it uses pslibrary's PAW files with an added f projector. That projector was set by agreement with VASP, so a repeat in VASP isn't wholly independent.", "notes": ["with one cell, the barrier is that of the arrangement found, and another search could give a different one", "on this polar face the barrier is rough, as the potential's slope in the semiconductor's middle is followed in a straight line to the face", "the 4f electrons of Er are held in the core, as for a trivalent atom", "every interface is clean and at 0 K; the search lets the outer 3 to 4 Å of each crystal mix, which for a reactive metal can take up most or all of the contact, as that may be only 11 Å thick", "the search is short and can miss the lowest arrangement, and the barriers have no image lowering or band bending", "the k-mesh is shifted to leave out the zone's centre, so states at a band's very edge aren't sampled; a negative barrier means that the Fermi level lies in the band, and its size is rough", "VASP supplied the band edges' small steps from the k-mesh to the true extrema, and the spin–orbit shift", "the learned potential was given Y in place of Er", "the search could add or remove outer atoms, so the element that meets the contact needn't be the one that usually ends this face"], "electron_barrier_eV": 1.57, "hole_barrier_eV": 1.34, "hse06_band_gap_eV": 2.91, "interface_energy_J_per_m2": 1.61, "interface_energy_with_no_reservoir_J_per_m2": 2.08, "values_are": "means over the cells", "cells_without_a_result": 0, "barrier_standard_error_eV": 0.27, "barrier_standard_error_is": "from the 0.27 eV by which such a contact's cells usually scatter", "chemical_potentials_against_the_elements_eV": {"Si": -0.36, "C": -0.36, "Er": -1.21, "H": -0.61}, "cells": [{"contact_face": "(100)", "contact_strains_percent": [4.5, 0.5], "area_angstrom2": 41.0, "formula": "C45H26Er15Si45", "electron_barrier_eV": 1.57, "hole_barrier_eV": 1.34, "interface_energy_J_per_m2": 1.61, "rough_electron_barrier_at_the_opposite_face_eV": 0.71, "k_mesh": [6, 4, 1], "largest_force_eV_per_angstrom": 0.075, "relaxation_settled": true, "thickest_mixed_layer_angstrom": 0.0, "contact_atoms": 41, "contact_atoms_over_3.6_angstrom_from_the_semiconductors": 27, "structure_from_the_learned_potential": {"lattice_angstrom": [[4.615, 2.664, 0.0], [-6.153, 5.329, 0.0], [-0.189, 2.887, 35.61]], "species": ["H", "H", "H", "H", "H", "H", "Er", "Er", "Er", "H", "H", "Si", "Si", "Si", "Si", "Si", "C", "C", "C", "C", "C", "Si", "Si", "Si", "Si", "Si", "C", "C", "C", "C", "C", "Si", "Si", "Si", "Si", "Si", "C", "C", "C", "C", "C", "Si", "Si", "Si", "Si", "Si", "C", "C", "C", "C", "C", "Si", "Si", "Si", "Si", "Si", "C", "C", "C", "C", "C", "Si", "Si", "Si", "Si", "Si", "C", "C", "C", "C", "C", "Si", "Si", "Si", "Si", "Si", "C", "C", "C", "C", "C", "Si", "Si", "Si", "Si", "Si", "C", "C", "C", "C", "C", "Si", "Si", "Si", "Si", "Si", "C", "C", "C", "C", "C", "Er", "Er", "Er", "H", "H", "H", "H", "H", "H", "Er", "Er", "Er", "H", "H", "H", "H", "H", "H", "Er", "Er", "Er", "H", "H", "H", "H", "H", "H", "Er", "Er", "Er"], "cartesian_positions_angstrom": [[-1.798, 4.583, -14.248], [-3.067, 6.762, -14.248], [-5.418, 5.397, -14.197], [0.455, 5.886, -14.191], [-0.517, 2.347, -14.141], [1.797, 3.658, -14.135], [-2.358, 2.913, -12.978], [1.362, 1.764, -12.966], [-1.396, 6.273, -12.902], [-0.35, 1.932, -11.744], [1.487, 4.06, -11.738], [-4.578, 4.464, -10.512], [3.094, 1.808, -10.481], [-1.507, 4.437, -10.479], [-0.053, 1.798, -10.207], [1.527, 4.388, -10.205], [-1.517, 6.231, -9.852], [1.537, 0.911, -9.832], [-3.062, 3.543, -9.826], [3.073, 3.531, -9.685], [-0.024, 3.563, -9.684], [-1.527, 6.226, -7.928], [-4.61, 6.221, -7.888], [-3.073, 3.558, -7.887], [3.075, 3.537, -7.804], [-0.016, 3.561, -7.803], [-3.067, 5.336, -7.3], [-0.002, 5.347, -7.263], [-6.138, 5.321, -7.264], [1.53, 2.654, -7.234], [-1.552, 2.664, -7.234], [-3.072, 5.332, -5.365], [-1.545, 2.667, -5.335], [0.0, 5.339, -5.352], [0.009, -0.005, -5.352], [1.538, 2.658, -5.335], [1.542, 0.883, -4.727], [-3.079, 3.559, -4.727], [-1.539, 6.216, -4.73], [3.081, 3.55, -4.727], [-0.0, 3.558, -4.727], [1.538, 0.888, -2.831], [-3.077, 3.553, -2.831], [-1.538, 6.217, -2.831], [3.077, 3.553, -2.831], [0.0, 3.553, -2.831], [0.0, 1.776, -2.204], [-4.615, 4.441, -2.204], [-3.077, 7.105, -2.204], [1.538, 4.441, -2.204], [-1.538, 4.441, -2.204], [0.0, 1.776, -0.317], [-4.615, 4.441, -0.317], [-3.077, 7.105, -0.317], [1.538, 4.441, -0.317], [-1.538, 4.441, -0.317], [-3.077, 5.329, 0.307], [-1.538, 2.664, 0.307], [0.0, 5.329, 0.307], [0.0, 0.0, 0.307], [1.538, 2.664, 0.307], [-3.077, 5.329, 2.2], [-1.538, 2.664, 2.2], [0.0, 5.329, 2.2], [0.0, 0.0, 2.2], [1.538, 2.664, 2.2], [0.0, 1.776, 2.831], [-4.615, 4.441, 2.831], [-3.077, 7.105, 2.831], [1.538, 4.441, 2.831], [-1.538, 4.441, 2.831], [-0.004, 1.775, 4.722], [-4.612, 4.44, 4.719], [-3.076, 7.107, 4.723], [1.537, 4.434, 4.722], [-1.535, 4.437, 4.722], [1.535, 0.891, 5.342], [-3.074, 3.545, 5.341], [-1.535, 6.217, 5.343], [3.074, 3.552, 5.357], [0.0, 3.547, 5.357], [-3.071, 3.534, 7.227], [1.527, 0.898, 7.227], [-1.535, 6.216, 7.229], [0.005, 3.541, 7.254], [3.072, 3.557, 7.254], [-3.089, 5.319, 7.795], [0.004, 5.318, 7.856], [-0.004, 0.004, 7.857], [1.544, 2.662, 7.888], [-1.535, 2.666, 7.888], [-3.119, 5.301, 9.655], [-0.035, 5.337, 9.754], [-1.544, 7.953, 9.757], [-1.523, 2.704, 9.814], [1.584, 2.654, 9.814], [-1.58, 6.188, 10.314], [-3.097, 3.586, 10.412], [-4.592, 6.179, 10.414], [0.034, 3.543, 10.468], [3.089, 3.582, 10.469], [0.091, 1.387, 12.256], [1.239, 4.721, 12.259], [-2.625, 5.597, 12.341], [-2.002, 7.462, 13.513], [-0.697, 5.206, 13.513], [-4.352, 6.126, 13.625], [-3.035, 3.84, 13.626], [-1.699, 1.683, 13.637], [0.598, 3.026, 13.638], [-4.834, 4.319, 14.893], [-1.224, 3.454, 14.924], [2.373, 2.55, 14.924], [-1.99, 7.44, 16.196], [-3.031, 3.888, 16.202], [0.575, 3.006, 16.207], [-0.711, 5.224, 16.199], [-1.737, 1.674, 16.207], [-4.31, 6.098, 16.2], [0.056, 1.221, 17.501], [-2.51, 5.66, 17.504], [1.083, 4.777, 17.509], [-4.31, 6.1, 18.801], [-0.711, 5.226, 18.811], [-1.732, 1.674, 18.802], [-3.015, 3.888, 18.812], [0.557, 2.996, 18.803], [-1.987, 7.44, 18.798], [2.356, 2.546, 20.07], [-4.803, 4.323, 20.108], [-1.226, 3.454, 20.108]]}, "structure_relaxed_in_r2scan": {"lattice_angstrom": [[4.615, 2.664, 0.0], [-6.153, 5.329, 0.0], [-0.282, 2.846, 35.32]], "species": ["H", "H", "H", "H", "H", "H", "Er", "Er", "Er", "H", "H", "Si", "Si", "Si", "Si", "Si", "C", "C", "C", "C", "C", "Si", "Si", "Si", "Si", "Si", "C", "C", "C", "C", "C", "Si", "Si", "Si", "Si", "Si", "C", "C", "C", "C", "C", "Si", "Si", "Si", "Si", "Si", "C", "C", "C", "C", "C", "Si", "Si", "Si", "Si", "Si", "C", "C", "C", "C", "C", "Si", "Si", "Si", "Si", "Si", "C", "C", "C", "C", "C", "Si", "Si", "Si", "Si", "Si", "C", "C", "C", "C", "C", "Si", "Si", "Si", "Si", "Si", "C", "C", "C", "C", "C", "Si", "Si", "Si", "Si", "Si", "C", "C", "C", "C", "C", "Er", "Er", "Er", "H", "H", "H", "H", "H", "H", "Er", "Er", "Er", "H", "H", "H", "H", "H", "H", "Er", "Er", "Er", "H", "H", "H", "H", "H", "H", "Er", "Er", "Er"], "cartesian_positions_angstrom": [[-1.705, 4.624, -14.265], [-2.974, 6.807, -14.268], [-5.328, 5.44, -14.165], [0.548, 5.922, -14.164], [-0.426, 2.381, -14.16], [1.884, 3.7, -14.139], [-2.232, 2.947, -13.079], [1.463, 1.838, -13.064], [-1.322, 6.31, -12.974], [-0.272, 1.897, -11.784], [1.486, 4.148, -11.782], [-4.612, 4.444, -10.504], [3.087, 1.774, -10.502], [-1.538, 4.445, -10.501], [-0.037, 1.792, -10.243], [1.529, 4.407, -10.244], [-1.543, 6.214, -9.796], [1.527, 0.894, -9.8], [-3.081, 3.544, -9.791], [3.071, 3.533, -9.717], [-0.021, 3.56, -9.713], [-1.54, 6.217, -7.912], [-4.618, 6.214, -7.888], [-3.083, 3.554, -7.885], [3.073, 3.535, -7.834], [-0.018, 3.56, -7.833], [-3.079, 5.329, -7.271], [-0.008, 5.337, -7.247], [-6.15, 5.32, -7.25], [1.527, 2.656, -7.237], [-1.552, 2.66, -7.236], [-3.079, 5.329, -5.361], [-1.546, 2.664, -5.345], [-0.004, 5.333, -5.352], [0.001, -0.006, -5.353], [1.534, 2.659, -5.345], [1.537, 0.884, -4.722], [-3.081, 3.555, -4.722], [-1.543, 6.215, -4.723], [3.076, 3.549, -4.722], [-0.004, 3.553, -4.722], [1.538, 0.888, -2.831], [-3.077, 3.553, -2.831], [-1.538, 6.217, -2.831], [3.077, 3.553, -2.831], [0.0, 3.553, -2.831], [0.0, 1.776, -2.204], [-4.615, 4.441, -2.204], [-3.077, 7.105, -2.204], [1.538, 4.441, -2.204], [-1.538, 4.441, -2.204], [0.0, 1.776, -0.317], [-4.615, 4.441, -0.317], [-3.077, 7.105, -0.317], [1.538, 4.441, -0.317], [-1.538, 4.441, -0.317], [-3.077, 5.329, 0.307], [-1.538, 2.664, 0.307], [0.0, 5.329, 0.307], [0.0, 0.0, 0.307], [1.538, 2.664, 0.307], [-3.077, 5.329, 2.2], [-1.538, 2.664, 2.2], [0.0, 5.329, 2.2], [0.0, 0.0, 2.2], [1.538, 2.664, 2.2], [0.0, 1.776, 2.831], [-4.615, 4.441, 2.831], [-3.077, 7.105, 2.831], [1.538, 4.441, 2.831], [-1.538, 4.441, 2.831], [-0.003, 1.778, 4.725], [-4.613, 4.442, 4.725], [-3.076, 7.108, 4.728], [1.538, 4.437, 4.725], [-1.535, 4.44, 4.728], [1.535, 0.892, 5.345], [-3.074, 3.547, 5.345], [-1.534, 6.219, 5.35], [3.076, 3.554, 5.358], [0.002, 3.55, 5.358], [-3.073, 3.54, 7.237], [1.53, 0.897, 7.237], [-1.534, 6.219, 7.244], [0.006, 3.548, 7.26], [3.077, 3.559, 7.261], [-3.087, 5.322, 7.811], [0.008, 5.322, 7.869], [-0.002, 0.009, 7.87], [1.546, 2.664, 7.888], [-1.534, 2.67, 7.888], [-3.108, 5.309, 9.671], [-0.038, 5.348, 9.774], [-1.539, 7.948, 9.776], [-1.529, 2.706, 9.812], [1.579, 2.653, 9.812], [-1.577, 6.192, 10.336], [-3.09, 3.592, 10.435], [-4.586, 6.186, 10.438], [0.03, 3.534, 10.481], [3.076, 3.586, 10.481], [0.074, 1.419, 12.192], [1.252, 4.698, 12.205], [-2.666, 5.576, 12.326], [-2.02, 7.474, 13.439], [-0.699, 5.18, 13.446], [-4.383, 6.137, 13.557], [-3.038, 3.809, 13.55], [-1.699, 1.698, 13.585], [0.615, 3.019, 13.584], [-4.846, 4.318, 14.831], [-1.224, 3.464, 14.876], [2.38, 2.547, 14.883], [-1.981, 7.447, 16.088], [-3.042, 3.879, 16.091], [0.575, 3.002, 16.091], [-0.702, 5.227, 16.082], [-1.733, 1.68, 16.08], [-4.324, 6.089, 16.075], [0.057, 1.22, 17.344], [-2.513, 5.659, 17.331], [1.083, 4.782, 17.353], [-4.315, 6.093, 18.598], [-0.712, 5.227, 18.591], [-1.728, 1.672, 18.599], [-3.017, 3.891, 18.582], [0.55, 2.994, 18.588], [-1.983, 7.443, 18.578], [2.356, 2.551, 19.788], [-4.802, 4.319, 19.837], [-1.228, 3.461, 19.832]]}}], "notes_on_the_results": {"notes": ["the search could add or remove atoms at the chemical potentials given, as if from a reservoir, and the interface energy includes what that gained; had the two crystals been their only source, with pure elements left over, the same cells would give 2.08 J/m², or less if those elements reacted in turn"]}, "run_times": ["structure search with the learned potential PET-MAD, 2 runs (111 to 131 atoms): 789 to 912 s each on 16 vCPUs (AMD EPYC).", "r²SCAN relaxation in our DFT code (131 atoms): 192 s on 16 vCPUs (Intel Xeon).", "r²SCAN single point in our DFT code (131 atoms): 418 s on 16 vCPUs (Intel Xeon)."]}